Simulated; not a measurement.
{"formula": "C7H8AuBrN2", "space_group": "P-1", "property": "Bader charges", "method": {"name": "r²SCAN+rVV10, with Bader's analysis of an all-electron density by linearised augmented plane waves (LAPW), on the structure that was relaxed by PAW", "program": "dft", "known_error": "We give no figure for the error by LAPW, which is used since the crystal has a C–C bond under 1.3 Å. How the electrons of a short C–C bond, triple or double, are divided between its two carbons is sensitive to the method and the basis, so those carbons' own charges are less sure than an element's mean."}, "notes": ["Sites are numbered by element in the order of the structure's list, and are given only where an element's atoms differ by 0.05 e or more.", "A Bader charge is not an oxidation state: in a salt it's usually smaller, and in an alloy it also counts how the atoms share the space.", "Our own script averages the atoms' charges, and gives any maximum of the density on a bond between two like atoms of a non-metal or metalloid to those atoms.", "The values leave out spin–orbit coupling.", "The remaining notes are on the crystal's structure and ground state.", "In a crystal of molecules, the gap in r²SCAN+rVV10 was typically 35 to 45% narrower than by G₀W₀ in our tests.", "With spin–orbit coupling a gap in r²SCAN+rVV10 is usually too narrow, so it needn't be nearer the real one than the gap without."], "values": {"mean_charges_e": {"N": -1.3, "H": 0.09, "Au": 0.15, "C": 0.32, "Br": -0.5}, "charges_of_unlike_sites_e": {"H1": 0.05, "H2": 0.13, "H3": 0.04, "H4": 0.06, "H5": 0.09, "H6": 0.1, "H7": 0.19, "H8": 0.07, "C1": 0.37, "C2": 0.4, "C3": 0.42, "C4": 0.95, "C5": 0.45, "C6": 0.01, "C7": -0.36}, "mean_basin_volumes_Å3": {"N": 10.5, "H": 5.9, "Au": 29.7, "C": 11.0, "Br": 36.6}}, "structure": {"cell": {"a": 7.273, "b": 7.769, "c": 8.986, "alpha": 100.23, "beta": 104.01, "gamma": 115.12}, "sites": [["N", "2i", 0.0138, 0.125, 0.3716], ["N", "2i", 0.1824, 0.0268, 0.2426], ["H", "2i", 0.0888, 0.6672, 0.5742], ["H", "2i", 0.093, 0.1962, 0.9679], ["H", "2i", 0.1603, 0.8549, 0.4781], ["H", "2i", 0.1139, 0.3419, 0.5899], ["H", "2i", 0.282, 0.8769, 0.0947], ["H", "2i", 0.3108, 0.0682, 0.8029], ["H", "2i", 0.307, 0.5466, 0.9112], ["H", "2i", 0.457, 0.9932, 0.2984], ["Au", "2i", 0.4937, 0.325, 0.5657], ["C", "2i", 0.0335, 0.7566, 0.5153], ["C", "2i", 0.0346, 0.0836, 0.853], ["C", "2i", 0.1405, 0.0207, 0.7713], ["C", "2i", 0.2142, 0.1558, 0.3817], ["C", "2i", 0.3569, 0.0134, 0.1978], ["C", "2i", 0.4032, 0.6698, 0.877], ["C", "2i", 0.4883, 0.1878, 0.1579], ["Br", "2i", 0.1673, 0.5107, 0.2036]], "relaxed_in": "r²SCAN+rVV10", "starting_structure": "a measured one from the Crystallography Open Database"}, "ground_state": {"method": "r²SCAN+rVV10", "program": "dft", "energy_above_hull_meV_per_atom": 343, "magnetic_order": "none"}, "run_times": {"this_property": ["r²SCAN+rVV10 all-electron LAPW single point with Bader charges (38 atoms, 100 k-points): 5.3 min on 16 vCPUs (Intel Xeon)."]}}